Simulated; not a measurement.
{"formula": "Nb2CrMn", "space_group": "P4/mmm", "property": "plasma frequency and Fermi velocity", "method": {"name": "r²SCAN", "program": "The DFT code and BoltzTraP2 26.3.1", "known_error": "In our tests on 28 metals, its plasma frequencies missed the measured ones by 13% in the median and were mostly too high, most of all in the magnets Fe and FeSn, at 1.7 and 2.6 times the measured."}, "notes": ["BoltzTraP2 interpolated the bands from 2024 irreducible k-points. The sums over the Fermi surface are at 300 K, without spin–orbit coupling. The plasma frequency is Drude's, unscreened. All electrons are taken to have one mean free path λ, which isn't calculated. Correlations that make electrons heavier are left out.", "These are the figures of the magnetic order that is given, and can change much with that order.", "The remaining notes are on the crystal's structure and ground state.", "r²SCAN puts the magnetic metals Cr, Fe and Co too low in energy beside many of their compounds, so one that has been made can seem unstable, most of all where that element is among its competing phases.", "r²SCAN can give a metal moments that are too large, or that the real one lacks, and can choose the wrong order."], "values": {"plasma_frequency_eV": 5.68, "rms_fermi_velocity_1e5_m_per_s": 6.22, "resistivity_times_mean_free_path_1e-16_ohm_m2": 10.0, "lowest_plasma_frequency_eV": 5.46, "highest_plasma_frequency_eV": 5.78, "resistivity_times_mean_free_path_along_best_axis_1e-16_ohm_m2": 9.61, "resistivity_times_mean_free_path_along_worst_axis_1e-16_ohm_m2": 11.0, "spin_polarisation_of_current_percent": -32}, "structure": {"cell": {"a": 3.074, "c": 6.163}, "sites": [["Nb", "2g", 0, 0, 0.2525], ["Cr", "1c", 0.5, 0.5, 0], ["Mn", "1d", 0.5, 0.5, 0.5]], "relaxed_in": "r²SCAN", "starting_structure": "a calculated one from the Alexandria database"}, "ground_state": {"method": "r²SCAN", "program": "dft", "energy_above_hull_meV_per_atom": 102, "magnetic_order": "ferromagnetic"}, "notes_on_the_results": {"notes": ["The plasma frequency is 5.78 eV in the ab plane and 5.46 along c, with a root mean square of 5.68.", "The resistivity times λ is 9.61 × 10⁻¹⁶ Ω m² in the ab plane and 11.0 along c, with a harmonic mean of 10.0.", "The mean plasma frequency is 3.30 eV for the majority spin and 4.62 eV for the minority spin, which add in squares. In these sums the two spins have 0.15 and 0.31 states per eV and atom, with root-mean-square velocities of 6.39 and 6.14 × 10⁵ m/s. With one relaxation time, the current's spin polarisation is 32%, in favour of the minority spin."]}, "run_times": {"this_property": ["r²SCAN single point with band energies, 8 runs (4 atoms, 3,872 k-points, spin-polarised): from 13 s (bands at 126 k-points) to 21 s (bands at 1,012 k-points) on 16 vCPUs (Intel Xeon), summing to 2.2 min.", "BoltzTraP2, band interpolation and Boltzmann transport, 4 runs (4 atoms): from 11 s (9 bands, 126 irreducible k-points) to 35 s (10 bands, 2,024 irreducible k-points) on 4 vCPUs (AMD EPYC), summing to 72 s.", "Together these used 40 vCPU-minutes."]}}